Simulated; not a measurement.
{"film": "amorphous In–Ga oxide (In:Ga = 2:1)", "defect": "one H in an oxygen vacancy", "method": "Plane-wave PAW DFT in VASP 6.6.1, with the potentials In_d, Ga_d_GW, Zn, O and H, at 450 eV, in a periodic amorphous cell of about 72 metal atoms, made self-consistent at the one k-point (¼, ¼, ¼). Each run begins with a rough one in PBEsol, which in a charged cell gives a BRMIX warning, as it starts from neutral atoms. Every run is a single point at a structure that r²SCAN relaxed in our DFT code, in a cell that a learned potential had quenched. A defect's structure is a minimum from a search about one site. It needn't be the lowest there, nor its charge the stable one. The cell has one defect for about 100 O, and a uniform background cancels any charge. Its O are matched to the perfect film's by the least movement, which also names any vacant site, and a distance from the defect is from the nearest of that site and its H. r²SCAN and LAK are meta-GGAs, and HSE06 is a screened hybrid. A shift is a core electron's binding energy, as XPS sees it, less its element's mean in the perfect cell. An initial-state shift has no hole, and is that of the depth of r²SCAN's 1s level, for the metals too. A shift with the hole comes from the cost in total energy of taking an electron from one atom's O 1s, In 3d, Ga 2p or Zn 2p shell and out of the cell, while the valence electrons relax, without spin, and the atoms and the other core electrons are held. That cost less the 1s level's depth is set against its mean over eight O, or two atoms of that metal, drawn at random from the perfect cell, and the difference is added to the initial-state shift. A defect's cell is aligned with the perfect one on the levels of the half of the atoms that lie furthest from the defect. The atoms described are any hydroxyl's O, the nearest metal to any H on metal and, where electrons are trapped, the nearby metal or pair of metals whose spheres gain most s electrons in r²SCAN. Beside an H, those must also match the metals that hold the electrons in our DFT code. If that leaves no O or no metal, the most changed one is added, which is that within 4 Å whose 1s level the defect moves most, up or down. In, Ga and Zn count as bonded to O within 2.65, 2.35 and 2.5 Å, and to H within 2.45, 2.2 and 2.25, and H to O within 1.3. Sites with no such form, which can be most of them, give no value. Two sites that lead to one form count once, and a quantity is over those that have it in all its methods.", "film's_making": "The film is modelled by 8 cubic, periodic and stoichiometric cells of 180 atoms, with no surface and no hydrogen of their own. A learned potential cooled each from a melt, at 10 K/ps from 1,900 to 700 K, at no pressure. r²SCAN relaxed the cells to zero pressure, though a cube keeps a shear stress of about 1 GPa, and aged them: it put a vacancy (neutral, and +2) or a proton at each O, or a hydride beside each metal atom, relaxed, undid that and relaxed again, and kept any form that was over 0.04 eV lower with no O–O or metal–metal bond. A wider search can still find lower ones. A sputtered or ALD film isn't made so, and its structure may differ.", "known_errors": "An initial-state shift can have the wrong sign beside a defect: in our first 450 or so defects, r²SCAN's hole added 0.4 to 1.0 eV at a hydroxyl, and took 0.3 to 1.0 eV from a metal with trapped electrons, 0.2 ± 0.1 from a hydride's metal and 0.1 ± 0.2 from an O beside a vacancy. Beside a charged defect that was alone, with no free carriers, the shifts would be roughly 0.2 eV higher for each positive charge and lower for each negative one, which can be 100% of them, and that isn't added. The few drawn atoms leave the zero of the shifts with a hole unsure by about 0.04 eV, or 8% of a shift of 0.5 eV. In five defects' cells, a cutoff of 600 eV or four k-points moved r²SCAN's shifts by at most 0.01 eV, or 2% of their mean size. Between gases, such shifts were within about 5% of those of PySCF with all electrons, though each metal had only two or three gases. No larger cell was tried, and no second code has repeated a film.", "lab_check": "Against hydroxyls' measured O 1s shifts in eight crystalline hydroxides and oxyhydroxides, r²SCAN's were 14% (0.16 eV) off on average, mostly too small, which passes our bar of 25%. LAK's and HSE06's were 12% off. In amorphous InGaZnO₄, ZnGa₂O₄ and ZnAl₂O₄, seven separations of O 1s from a metal's line, less the same in that metal's own oxide, were 92% (0.23 eV) off in r²SCAN, which misses that bar, though the sources themselves scatter by 0.1 to 0.3 eV. The shifts of metal–metal bonds in GaSe and InSe had the right sign and were 33% too small, but are too few for a test. No shift at a vacancy or a hydride was checked.", "summary_of": "XPS shifts", "density_g/cm³": 6.44, "cells": 8, "the Ga 2p shift of a metal with a share of the trapped electrons at charge −1 (with two electrons trapped on metals), with the hole, in eV": {"values": 16, "how_many_of_those_are_of_a_form_that": {"is shallow in r²SCAN, and may ionise in a larger cell": 12, "lies over another that a wider search found at its site": 13, "is of a sort that in HSE06 is almost never as stable as charge +1, except in Ga-rich films with no In": 16, "leaves a lasting rearrangement of the film": 4, "relaxes to another structure in HSE06": 1}, "mean": {"r²SCAN": -0.56, "LAK": -0.63, "HSE06": -0.61}, "standard_deviation": {"r²SCAN": 0.16, "LAK": 0.17, "HSE06": 0.17}, "least": {"r²SCAN": -0.91, "LAK": -1.01, "HSE06": -0.98}, "most": {"r²SCAN": -0.3, "LAK": -0.38, "HSE06": -0.31}, "mean_by_the_atom's_neighbours,_or_for_a_hydroxyl's_H_by_its_O's": {"3 O (11 values)": {"r²SCAN": -0.54, "LAK": -0.61, "HSE06": -0.59}, "4 O (4 values)": {"r²SCAN": -0.59, "LAK": -0.65, "HSE06": -0.66}}}, "the Ga 2p shift of the nearest metal to an H on metal at charge +1, with the hole, in eV": {"values": 14, "how_many_of_those_are_of_a_form_that": {"leaves a lasting rearrangement of the film": 4, "relaxes to another structure in HSE06": 1}, "mean": {"r²SCAN": 0.13, "LAK": 0.13, "HSE06": 0.13}, "standard_deviation": {"r²SCAN": 0.26, "LAK": 0.26, "HSE06": 0.28}, "least": {"r²SCAN": -0.31, "LAK": -0.33, "HSE06": -0.34}, "most": {"r²SCAN": 0.52, "LAK": 0.48, "HSE06": 0.54}, "mean_by_the_atom's_neighbours,_or_for_a_hydroxyl's_H_by_its_O's": {"3 O and 1 H (7 values)": {"r²SCAN": 0.23, "LAK": 0.22, "HSE06": 0.23}, "4 O and 1 H (6 values)": {"r²SCAN": 0.1, "LAK": 0.1, "HSE06": 0.09}}}, "the Ga 2p shift of the nearest metal to an H on metal at charge −1 (with two electrons trapped on metals), with the hole, in eV": {"values": 15, "how_many_of_those_are_of_a_form_that": {"lies over another that a wider search found at its site": 9, "is of a sort that in HSE06 is almost never as stable as charge +1, except in Ga-rich films with no In": 15, "is shallow in r²SCAN, and may ionise in a larger cell": 10, "relaxes to another structure in HSE06": 2, "leaves a lasting rearrangement of the film": 4}, "mean": {"r²SCAN": -0.22, "LAK": -0.23, "HSE06": -0.24}, "standard_deviation": {"r²SCAN": 0.3, "LAK": 0.31, "HSE06": 0.33}, "least": {"r²SCAN": -0.56, "LAK": -0.61, "HSE06": -0.64}, "most": {"r²SCAN": 0.48, "LAK": 0.5, "HSE06": 0.51}, "mean_by_the_atom's_neighbours,_or_for_a_hydroxyl's_H_by_its_O's": {"3 O and 1 H (5 values)": {"r²SCAN": -0.31, "LAK": -0.35, "HSE06": -0.36}, "4 O and 1 H (8 values)": {"r²SCAN": -0.12, "LAK": -0.12, "HSE06": -0.13}}}, "the In 3d shift of a metal with a share of the trapped electrons at charge −1 (with two electrons trapped on metals), with the hole, in eV": {"values": 26, "how_many_of_those_are_of_a_form_that": {"lies over another that a wider search found at its site": 16, "is of a sort that in HSE06 is almost never as stable as charge +1, except in Ga-rich films with no In": 26, "is shallow in r²SCAN, and may ionise in a larger cell": 16, "relaxes to another structure in HSE06": 3, "leaves a lasting rearrangement of the film": 7}, "mean": {"r²SCAN": -0.41, "LAK": -0.42, "HSE06": -0.45}, "standard_deviation": {"r²SCAN": 0.2, "LAK": 0.21, "HSE06": 0.22}, "least": {"r²SCAN": -0.74, "LAK": -0.76, "HSE06": -0.85}, "most": {"r²SCAN": -0.12, "LAK": -0.09, "HSE06": -0.12}, "mean_by_the_atom's_neighbours,_or_for_a_hydroxyl's_H_by_its_O's": {"3 O (3 values)": {"r²SCAN": -0.54, "LAK": -0.54, "HSE06": -0.59}, "3 O and 1 H (3 values)": {"r²SCAN": -0.18, "LAK": -0.19, "HSE06": -0.2}, "4 O (13 values)": {"r²SCAN": -0.44, "LAK": -0.45, "HSE06": -0.49}, "5 O (4 values)": {"r²SCAN": -0.45, "LAK": -0.47, "HSE06": -0.51}}}, "the In 3d shift of the nearest metal to an H on metal at charge +1, with the hole, in eV": {"values": 10, "how_many_of_those_are_of_a_form_that": {"leaves a lasting rearrangement of the film": 2}, "mean": {"r²SCAN": 0.19, "LAK": 0.2, "HSE06": 0.19}, "standard_deviation": {"r²SCAN": 0.24, "LAK": 0.25, "HSE06": 0.26}, "least": {"r²SCAN": -0.3, "LAK": -0.29, "HSE06": -0.35}, "most": {"r²SCAN": 0.52, "LAK": 0.58, "HSE06": 0.55}, "mean_by_the_atom's_neighbours,_or_for_a_hydroxyl's_H_by_its_O's": {"4 O and 1 H (3 values)": {"r²SCAN": 0.18, "LAK": 0.17, "HSE06": 0.2}, "5 O and 1 H (5 values)": {"r²SCAN": 0.26, "LAK": 0.28, "HSE06": 0.27}}}, "the In 3d shift of the nearest metal to an H on metal at charge −1 (with two electrons trapped on metals), with the hole, in eV": {"values": 8, "how_many_of_those_are_of_a_form_that": {"is shallow in r²SCAN, and may ionise in a larger cell": 6, "lies over another that a wider search found at its site": 6, "is of a sort that in HSE06 is almost never as stable as charge +1, except in Ga-rich films with no In": 8, "leaves a lasting rearrangement of the film": 3}, "mean": {"r²SCAN": -0.11, "LAK": -0.11, "HSE06": -0.13}, "standard_deviation": {"r²SCAN": 0.36, "LAK": 0.36, "HSE06": 0.37}, "least": {"r²SCAN": -0.48, "LAK": -0.48, "HSE06": -0.51}, "most": {"r²SCAN": 0.59, "LAK": 0.62, "HSE06": 0.6}}, "the O 1s shift of the most changed O within 4 Å at charge +1, with the hole, in eV": {"values": 24, "how_many_of_those_are_of_a_form_that": {"leaves a lasting rearrangement of the film": 6, "relaxes to another structure in HSE06": 1}, "mean": {"r²SCAN": 0.15, "LAK": 0.15, "HSE06": 0.15}, "standard_deviation": {"r²SCAN": 0.38, "LAK": 0.38, "HSE06": 0.39}, "least": {"r²SCAN": -0.58, "LAK": -0.59, "HSE06": -0.63}, "most": {"r²SCAN": 0.67, "LAK": 0.69, "HSE06": 0.69}, "mean_by_the_atom's_neighbours,_or_for_a_hydroxyl's_H_by_its_O's": {"In2Ga (5 values)": {"r²SCAN": -0.08, "LAK": -0.07, "HSE06": -0.08}, "In2Ga2 (3 values)": {"r²SCAN": 0.37, "LAK": 0.37, "HSE06": 0.37}, "In3Ga (8 values)": {"r²SCAN": 0.34, "LAK": 0.34, "HSE06": 0.35}, "In4 (3 values)": {"r²SCAN": 0.27, "LAK": 0.28, "HSE06": 0.3}}}, "the O 1s shift of the most changed O within 4 Å at charge −1 (with two electrons trapped on metals), with the hole, in eV": {"values": 23, "how_many_of_those_are_of_a_form_that": {"lies over another that a wider search found at its site": 15, "is of a sort that in HSE06 is almost never as stable as charge +1, except in Ga-rich films with no In": 23, "is shallow in r²SCAN, and may ionise in a larger cell": 16, "relaxes to another structure in HSE06": 2, "leaves a lasting rearrangement of the film": 7}, "mean": {"r²SCAN": -0.16, "LAK": -0.17, "HSE06": -0.18}, "standard_deviation": {"r²SCAN": 0.42, "LAK": 0.43, "HSE06": 0.43}, "least": {"r²SCAN": -1.21, "LAK": -1.27, "HSE06": -1.28}, "most": {"r²SCAN": 0.51, "LAK": 0.54, "HSE06": 0.53}, "mean_by_the_atom's_neighbours,_or_for_a_hydroxyl's_H_by_its_O's": {"In2Ga (7 values)": {"r²SCAN": -0.24, "LAK": -0.26, "HSE06": -0.26}, "In2Ga2 (3 values)": {"r²SCAN": 0.0, "LAK": -0.03, "HSE06": -0.01}, "In3Ga (5 values)": {"r²SCAN": -0.04, "LAK": -0.06, "HSE06": -0.07}, "InGa2 (5 values)": {"r²SCAN": 0.03, "LAK": 0.02, "HSE06": 0.02}}}, "the change from the perfect film in the mean initial-state shift of the O within 4 Å of the defect at charge +1, in eV": {"values": 24, "how_many_of_those_are_of_a_form_that": {"leaves a lasting rearrangement of the film": 6, "relaxes to another structure in HSE06": 1}, "mean": {"r²SCAN": 0.09}, "standard_deviation": {"r²SCAN": 0.1}, "least": {"r²SCAN": -0.12}, "most": {"r²SCAN": 0.22}}, "the change from the perfect film in the mean initial-state shift of the O within 4 Å of the defect at charge −1 (with two electrons trapped on metals), in eV": {"values": 23, "how_many_of_those_are_of_a_form_that": {"lies over another that a wider search found at its site": 15, "is of a sort that in HSE06 is almost never as stable as charge +1, except in Ga-rich films with no In": 23, "is shallow in r²SCAN, and may ionise in a larger cell": 16, "relaxes to another structure in HSE06": 2, "leaves a lasting rearrangement of the film": 7}, "mean": {"r²SCAN": -0.04}, "standard_deviation": {"r²SCAN": 0.12}, "least": {"r²SCAN": -0.28}, "most": {"r²SCAN": 0.23}}, "the change from the perfect film in the number of the cell's O with an initial-state shift of over +0.8 eV at charge +1": {"values": 24, "how_many_of_those_are_of_a_form_that": {"leaves a lasting rearrangement of the film": 6, "relaxes to another structure in HSE06": 1}, "mean": {"r²SCAN": 0.21}, "standard_deviation": {"r²SCAN": 1.14}, "least": {"r²SCAN": -3.0}, "most": {"r²SCAN": 2.0}}, "the change from the perfect film in the number of the cell's O with an initial-state shift of over +0.8 eV at charge −1 (with two electrons trapped on metals)": {"values": 23, "how_many_of_those_are_of_a_form_that": {"lies over another that a wider search found at its site": 15, "is of a sort that in HSE06 is almost never as stable as charge +1, except in Ga-rich films with no In": 23, "is shallow in r²SCAN, and may ionise in a larger cell": 16, "relaxes to another structure in HSE06": 2, "leaves a lasting rearrangement of the film": 7}, "mean": {"r²SCAN": -0.61}, "standard_deviation": {"r²SCAN": 0.94}, "least": {"r²SCAN": -2.0}, "most": {"r²SCAN": 1.0}}}